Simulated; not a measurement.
{"formula": "UMo2O8", "space_group": "Pban", "property": "relaxed structure and formation energy", "method": {"name": "r²SCAN+U (U = 1 eV on uranium and 2.7 eV on Mo)", "program": "dft", "known_error": "On oxides and halides of Ce and uranium in our tests, it missed measured formation enthalpies by 0.04 eV per atom on average."}, "notes": ["A learned potential took the relaxation's first steps, and DFT finished it. No distortion of lower symmetry was looked for, except any that an order of spins or orbitals brings, so the crystal may be unstable against one.", "The values with spin–orbit coupling rest on a further run, with no atom moved and the spins started along c. All the others leave it out.", "The hull is built from a list of measured and predicted phases of these elements, in the same method. Most of those were relaxed by a learned potential and then loosely by DFT, which in a few left the potential's cell as it was.", "The energies of the metals with a U, and of O₂, F₂ and Cl₂, each have a shift that is fitted to measured formation enthalpies.", "A label such as O1 counts that element's sites, in the structure's order.", "The formation energy is relative to uranium's fitted energy, Mo's fitted energy and O₂'s fitted energy.", "Our list of phases has no other structure of this formula, so none was compared.", "The moments on uranium are the spins alone, without the orbital moment, which opposes the spin and is usually as large or larger. The real moments on uranium, and their order, may be quite different, or they may vanish.", "Uranium has no stable isotope, so this crystal is radioactive.", "Its gap is called direct or indirect in the zone of the magnetic cell, which is twice as large as the crystal's primitive cell and folds its bands.", "The formation energy isn't corrected for spin–orbit coupling.", "In our tests on UO₂, CeO₂ and CeF₃, the gap in r²SCAN+U was about 1 to 3 eV too narrow (against the measured gaps in Chen and Kaltsoyannis, J. Phys. Chem. C 126, 11426, 2022; Lukens et al., Chemical Science, 2023; and Itoh et al., Journal of Luminescence, 2009).", "r²SCAN+U can choose the wrong magnetic order, or give one to a crystal that really has none."], "caution": "Some of these results are doubtful; see the notes after them.", "values": {"formation_energy_eV_per_atom": -2.449, "energy_above_hull_meV_per_atom": 0, "band_gap_eV": 1.06, "gap_is_direct": true, "least_direct_gap_eV": 1.06, "density_g_per_cm3": 6.07, "volume_Å3_per_atom": 13.88, "magnetic_order": "antiferromagnetic", "kind_of_order_is_decided_in_this_method": true, "net_moment_μB_per_formula_unit": 0.0, "band_gap_with_spin_orbit_eV": 1.01, "dimensions_of_bonding": 3, "is_polar": false, "nearest_neighbours_Å": {"Mo–O": 1.7, "U–O": 2.07}, "neighbours": {"U": "7 O at 2.07 to 2.42 Å [UO₇ pentagonal bipyramid]", "Mo": "6 O (5 at 1.70 to 2.01 and 1 at 2.43 Å) [MoO₆ octahedron, uneven bonds, angles 78 to 103°]", "O1 and O3": "2 Mo at 1.87 to 1.88 Å (156 to 164° apart)", "O2": "2 Mo at 1.97 Å (148° apart) and 1 U at 2.42 Å", "O4": "2 U at 2.07 Å (178° apart)", "O5": "2 Mo at 1.70 and 2.43 Å (179° apart)", "O6": "1 Mo at 2.01 Å and 2 U at 2.20 and 2.34 Å"}, "shortest_distances_of_other_pairs_Å": {"U–Mo": 3.52, "Mo–Mo": 3.68, "U–U": 3.71}, "lowest_mixture_of_other_formulas": [{"formula": "UMoO5", "space_group": "Pcca", "share_of_atoms": 0.636, "formation_energy_eV_per_atom": -2.754, "structure_is_from": "the Materials Project"}, {"formula": "MoO3", "space_group": "P2_1/c", "share_of_atoms": 0.364, "formation_energy_eV_per_atom": -1.901, "structure_is_from": "the Materials Project"}], "energy_above_that_mixture_meV_per_atom": -5}, "measured": ["Measured at an unlisted temperature: a = 7.323 Å, b = 20.076 Å and c = 4.116 Å (Cremers et al., Acta Crystallographica C 39, 1163, 1983; COD 2020153). The relaxed volume is 0.9% larger. In the measured cell, the relaxed fractional coordinates put every atom within 0.06 Å of its measured place.", "Measured on U(MoO4)2 (sedovite): density 4.2 g/cm³.", "Measured on UMo2O8 (Pbca): volume 15.85 Å³/atom (diffraction)."], "structure": {"origin_choice": 2, "cell": {"a": 7.34, "b": 20.141, "c": 4.132}, "sites": [["U", "4i", 0.25, 0.0131, 0], ["Mo", "8m", 0.0025, 0.6607, 0.0943], ["O", "4g", 0.05, 0.25, 0], ["O", "4i", 0.25, 0.1334, 0], ["O", "4i", 0.25, 0.6733, 0], ["O", "4j", 0.25, 0.0146, 0.5], ["O", "8m", 0.0026, 0.6597, 0.5051], ["O", "8m", 0.0373, 0.5635, 0.0078]], "relaxed_in": "r²SCAN+U (U = 1 eV on uranium and 2.7 eV on Mo)", "before_relaxation": {"source": "a measured one from the Crystallography Open Database", "space_group": "Pban", "origin_choice": 2, "cell": {"a": 7.323, "b": 20.076, "c": 4.116}, "sites": [["U", "4i", 0.25, 0.0141, 0], ["Mo", "8m", 0.0026, 0.6605, 0.0947], ["O", "4g", 0.0431, 0.25, 0], ["O", "4i", 0.25, 0.1334, 0], ["O", "4i", 0.25, 0.6717, 0], ["O", "4j", 0.25, 0.0156, 0.5], ["O", "8m", 0.0034, 0.66, 0.5039], ["O", "8m", 0.0372, 0.5633, 0.0107]]}}, "notes_on_the_results": {"notes": ["Through its 7 O, U shares edges with 2 U and 2 Mo, and corners with 2 U and 2 Mo. Through its 6 O, Mo shares an edge with 1 U, and corners with 1 U and 5 Mo (Mo–O–Mo 148 to 179°).", "The MoO₃ in the mixture lies 29 meV per atom below a measured form, which is in space group Pnma (COD 9014987).", "The relaxed crystal is itself among the listed phases, one from the Materials Project, and the Materials Project or the COD lists a sample in its space group.", "Occupations of the f and d shells' natural orbitals, out of 1 for each spin, with U = 2.7 eV on Mo and 1 eV on uranium: U, majority 0.99, 0.28, 0.18, 0.17, 0.10, 0.09, 0.05 and minority 0.20, 0.13, 0.12, 0.10, 0.07, 0.05, 0.01; Mo, majority 0.66, 0.40, 0.38, 0.37 × 2 and minority 0.39, 0.37, 0.35 × 2, 0.30. These 5f orbitals are found without spin–orbit coupling, which would mix them, so the real states are combinations of them.", "The electrons with a U may settle in several states, and this is the lowest that a search found in this cell."]}, "run_times": {"relaxation_and_ground_state": ["The learned potential PET-OMat, first guess at the structure, which DFT may not use (44 atoms): 11 s on 4 vCPUs (AMD EPYC).", "r²SCAN+U single point, 23 runs: from 35 s (44 atoms, 30 k-points, light settings) to 6.4 min (88 atoms, 40 k-points, spin-polarised) on 16 vCPUs, summing to 46 min.", "r²SCAN+U search for the lowest filling of the orbitals (44 atoms, 6 k-points, spin-polarised, light settings): 18 min on 4 vCPUs (AMD EPYC).", "r²SCAN+U search for the lowest filling of the orbitals (88 atoms, 4 k-points, spin-polarised, light settings): 74 s on 16 vCPUs (AMD EPYC).", "r²SCAN+U relaxation, 3 runs (spin-polarised): from 7.3 min (88 atoms, 8 k-points, 7 steps) to 61 min (88 atoms, 16 k-points, 16 steps) on 16 vCPUs (AMD EPYC), summing to 78 min.", "r²SCAN+U single point with band energies, 5 runs (88 atoms, spin-polarised): from 4.2 min (9 k-points, bands at 13 k-points) to 19 min (40 k-points, bands at 54 k-points) on 16 vCPUs (AMD EPYC), summing to 59 min.", "r²SCAN+U single point with band energies (88 atoms, 40 k-points, bands at 19 k-points, spin-polarised): 6.0 min on 32 vCPUs (AMD EPYC).", "r²SCAN+U+SOC single point with band energies (88 atoms, 9 k-points, bands at 13 k-points): 32 min on 32 vCPUs (Intel Xeon).", "Together these used 71 vCPU-hours."]}}